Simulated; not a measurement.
{"formula": "PrPmO2S", "space_group": "P3m1", "property": "band gap", "method": {"name": "HSE06, without phonons or spin–orbit coupling", "program": "our DFT code", "known_error": "In our tests on six semiconductors with 4f electrons in the core, HSE06's gap was narrower than the measured one, mostly an edge of absorption, by 0.35 eV on average and by up to 0.6."}, "notes": ["Real 4f levels can lie within the gap, and absorb light below it.", "The remaining notes are on the crystal's structure and ground state.", "Pr and Pm are calculated as trivalent, with their 4f electrons held in the core, so those moments and levels are left out. Their PAW files are pslibrary's, regenerated with an added f projector that was set by agreement with VASP.", "Pr's filled 4f level can really lie above the anions' bands, and narrow the gap greatly. Pr₂O₃'s measured optical gap is 3.9 eV (quoted by Boust et al., arXiv:2110.00400), while in our test HSE06 gave 5.3 with Pr's 4f shell frozen."], "structure": {"cell": {"a": 3.974, "c": 6.84}, "sites": [["Pr", "1a", 0, 0, 0], ["Pm", "1b", "1/3", "2/3", 0.4385], ["O", "1a", 0, 0, 0.3525], ["O", "1b", "1/3", "2/3", 0.0947], ["S", "1c", "2/3", "1/3", 0.7163]], "relaxed_in": "r²SCAN", "starting_structure": "a calculated one from the Open Quantum Materials Database"}, "values": {"band_gap_eV": 3.94, "gap_type": "indirect", "valence_top_at": "A", "conduction_bottom_at": "K", "least_direct_gap_eV": 4.49, "least_direct_gap_at": "Γ"}, "ground_state": {"method": "r²SCAN", "program": "our DFT code", "energy_above_hull_meV_per_atom": 3, "band_gap_eV": 3.22, "magnetic_order_without_4f_moments": "none"}, "run_times": {"this_property": ["Our DFT code, HSE06 single point with band energies (5 atoms, 75 k-points, bands at 3 k-points): 17 s on 16 vCPUs (Intel Xeon)."]}}